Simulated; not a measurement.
{"formula": "Na2Pd3S4", "space_group": "Fddd", "property": "orbital make-up of the electronic states", "method": {"name": "r²SCAN, with Löwdin's projections of the states", "program": "our DFT code", "known_error": "In our tests on 61 crystals, our DFT code and VASP agreed within 0.05 eV on a centre and 1 point on a share nine times in ten, but another choice of orbitals often changes a share by 10 to 60% of itself, and typically moves a centre by 0.1 eV, or by 0.3 for an early metal's d and 0.7 for a metal's p."}, "notes": ["Our DFT code projects the states on free atoms' orbitals, made orthogonal by Löwdin's method, and our own script averages over energy, so counts and shares are approximate.", "A shell's centre is the mean energy of the middle 80% of its filled states, over all its element's atoms, and its marks are the means around their 10% and 90% points. Its count includes its share of the bonds, so a formally empty shell has one too.", "Energies are from the valence-band top, and states are counted down to −12 eV, or −17 for S 3p. A shell may have gaps between its marks, so its centre is a mean and needn't be a level. Weight in a distant band can pull a mark far out, and the centre too.", "The shares of the highest filled and the lowest empty state are means over any states that are degenerate with them. Those within 0.3 eV can differ, since a flatter band nearby can outweigh that state.", "The rest of the states lies in shells that aren't named, such as most elements' outer s, or in no orbital, as between the atoms. Most metals' empty p shells aren't projected on, so their neighbours' counts and shares take in part of that weight."], "caution": "The crystal's structure or ground state is in some doubt; see the notes after the results.", "values": {"filled_shells": {"Pd 4d": {"electrons_per_atom": 8.9, "centre_eV": -2.94, "lower_mark_eV": -5.3, "upper_mark_eV": -1.0}, "S 3p": {"electrons_per_atom": 4.6, "centre_eV": -3.34, "lower_mark_eV": -5.6, "upper_mark_eV": -0.8}}, "shares_within_0.3_eV_of_the_valence_band_top_percent": {"Pd 4d": 55, "S 3p": 38, "the rest": 7}, "shares_within_0.3_eV_of_the_conduction_band_bottom_percent": {"S 3p": 51, "Pd 4d": 35, "the rest": 14}, "shares_of_the_highest_filled_state_percent": {"Pd 4d": 60, "S 3p": 32, "the rest": 8}, "shares_of_the_lowest_empty_state_percent": {"S 3p": 59, "Pd 4d": 33, "the rest": 8}}, "structure": {"origin_choice": 2, "cell": {"a": 6.536, "b": 9.847, "c": 23.125}, "sites": [["Na", "16g", 0.125, 0.125, 0.5464], ["Pd", "8a", 0.125, 0.125, 0.125], ["Pd", "16g", 0.125, 0.125, 0.3732], ["S", "32h", 0.1154, 0.3064, 0.0581]], "relaxed_in": "r²SCAN", "starting_structure": "a calculated one from the Open Quantum Materials Database"}, "ground_state": {"method": "r²SCAN", "program": "our DFT code", "energy_above_hull_meV_per_atom": 69, "magnetic_order": "none"}, "notes_on_the_results": {"notes": ["The remaining notes are on the crystal's structure and ground state.", "The crystal lies 69 meV per atom above another structure of this formula, one from our own calculations in space group Immm.", "At its size, the gap in r²SCAN is typically 20 to 40% too narrow, by our tests, and can be under half the real one."]}, "run_times": {"this_property": ["Our DFT code, r²SCAN single point with density of states (18 atoms, 6×6×6 k-mesh, 11×11×11 k-mesh for the density of states): 1.8 min on 16 vCPUs (Intel Xeon)."]}}